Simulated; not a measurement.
{"material": "amorphous In₂O₃", "defect": "Y in place of In", "method": "These results are calculated by density functional theory, in the hybrid HSE06 unless a key names another functional. The film is modelled by 6 periodic cells, with no surface, which were chosen from 8 for a low energy and a wide gap. First the learned potential PET-MAD-S 1.6 quenched them from the melt at about 60 K/ps, with springs to keep hot anions from pairing. r²SCAN then aged each by keeping whichever of over 100 local disturbances lowered it, and r²SCAN+rVV10 relaxed it to zero stress. Plain r²SCAN then relaxed its atoms once more. Each site is a random In atom of a cell. The film only relaxes about the defect, and isn't melted or annealed with it, so an impurity that was there during growth may be bonded otherwise. Our plane-wave PAW DFT code relaxed each charge at fixed volume and spin, first in r²SCAN (500 eV) from distorted starts and from the neighbouring charges' structures, and then in HSE06 (450 eV) from the best of those, at the k-point (¼, ¼, ¼), with Γ too for the band edges. Spin–orbit coupling and zero-point motion are left out. Charged cells have Kumagai and Oba's correction, and vertical levels that of Gake et al., both in our own code, with the film's dielectric constants from perturbation theory in r²SCAN, at Γ in one to three of its cells.", "known_error": "In our tests, mostly on vacancies, H and main-group guests in oxides and nitrides, a site's thermodynamic level in HSE06 moved by 0.05 eV in VASP at the same structures (root mean square), by 0.2 in a cell four times as large, and by 0.2 with 60% more starts, which moved a mean of six sites by 0.1. Most hardly moved, and a few by 1 eV or more. Those starts moved HSE06's vertical levels by 0.4 eV, and formation energies in both HSE06 and r²SCAN by 0.2, apart from two sites in Si₃N₄. Where we compared them, HSE06's gaps of such cells lay from about 1.5 eV under measured ones (SiO₂ and AlN) to about 1 over (Nb₂O₅), so whether a level near an edge is in a real film's gap isn't settled.", "check_against_measurements": "In HSE06, eleven vertical levels in amorphous oxides were 0.9 eV from measured absorption, photoemission and detrapping energies (root mean square), which misses our bar of 0.6, though an absorption also has the attraction that these leave out. The error in a change was 1.2 eV, against 2.1 for predicting none. HSE06's thermodynamic levels in two silicate glasses failed against redox potentials in melts: under 80% of pairs were in order, and changes were worse than predicting none. A melt compensates each charge and these cells don't, and the errors follow the defect's charge, by about 1 eV for each unit.", "definitions": "A level is the Fermi level at which two relaxed charges are equal in energy, whatever barrier lies between them. A vertical level keeps the atoms of its first charge, and has no attraction between electron and hole. Each method's edges are its own highest filled and lowest empty levels of the same cell with nothing added. They can be tail states, and they and the film's own traps can lie on the miscoordinated atoms that a fast quench leaves. U is the level at which a charge gains an electron less that at which it loses one. It is given only at sites where every carrier is on or beside the defect, and the spin on the Y changes in both steps with no bond between anions made or broken, so its mean needn't be the difference of the mean levels. A carrier counts as spread if under about half of it lies in a sphere of 15 atoms' volume. So small a cell can't hold a shallow, hydrogen-like state. A state with no unpaired electron is spin-restricted. Each method has its own state of each charge, which is the lowest that it found, except that one with a spread carrier has to be 0.7 eV lower to count, and one with a carrier trapped elsewhere 0.5 eV. Charges that weren't tried can be lower, as the film itself can trap further carriers. A bond is any contact within 0.45 Å of the covalent radii's sum that no third atom bridges at over 80°. Formation energies have the Fermi level at the method's own valence edge, and exchange atoms with hcp Y and tetragonal In. They leave out what the glass itself gained, where undoing the defect shows a gain. If the Y held all the change, its formal valence would be the charge plus 3. An atom's spin or share is that in its Voronoi cell.", "charges_tried": ["+1", "0", "−1"], "site": "3 of 6", "place_angstrom": [6.46, 9.7, 0.56], "bonds_of_the_In_that_was_there_in_r2scan": "O at 2.12, O at 2.12, O at 2.15, O at 2.19, O at 2.23, O at 2.25 Å", "the_host_cells_atoms_by_number_of_bonds_in_r2scan": {"In": {"5": 12, "6": 27, "7": 3}, "O": {"3": 9, "4": 54}}, "structure_before_relaxing_made_from_the_r2scan_host": {"lattice_angstrom": [[11.157, -0.24, 0.018], [-0.244, 11.034, -0.193], [0.017, -0.194, 11.084]], "positions_angstrom": {"In1": [0.47, 8.95, 3.51], "In2": [3.55, 8.64, 10.26], "In3": [1.09, 5.48, 7.4], "In4": [9.21, 4.5, 9.95], "In5": [7.95, 6.46, 6.85], "In6": [1.01, 10.67, 9.83], "In7": [0.74, 6.39, 1.38], "In8": [0.86, 4.03, 4.41], "In9": [8.56, 1.21, 9.35], "In10": [11.67, 1.39, 7.48], "In11": [6.11, 6.5, 10.21], "In12": [6.25, 3.25, 8.93], "In13": [3.61, 3.58, 2.26], "In14": [5.99, 6.28, 3.59], "In15": [4.14, 3.35, 5.49], "In16": [9.55, 10.64, 0.84], "In17": [5.46, 0.88, 3.47], "In18": [9.49, 3.65, 6.98], "In19": [9.84, 6.18, 4.03], "In20": [6.58, 3.97, 1.04], "In21": [2.51, 0.36, 5.22], "In22": [7.52, 0.49, 6.23], "In23": [8.75, 7.3, 1.02], "In24": [5.17, 8.95, 5.55], "In25": [7.95, 8.87, 3.91], "In26": [1.12, 2.9, 10.88], "In27": [4.37, 0.89, 0.36], "In28": [7.74, 9.24, 8.67], "In29": [1.61, 0.7, 2.09], "In30": [5.0, 0.0, 8.32], "In31": [10.63, 7.41, 9.22], "In32": [3.22, 5.49, 10.63], "In33": [4.6, 6.03, 7.37], "In34": [2.7, 6.57, 4.72], "In35": [7.37, 3.56, 4.64], "In36": [2.17, 9.01, 7.15], "In37": [3.51, 8.71, 2.14], "In38": [9.76, 3.06, 2.04], "In39": [10.11, 0.87, 4.12], "In40": [3.2, 2.87, 8.47], "In41": [10.21, 9.56, 6.38], "O42": [4.48, 7.74, 3.77], "O43": [10.48, 7.41, 2.28], "O44": [2.34, 7.29, 11.41], "O45": [11.59, 2.15, 3.17], "O46": [0.45, 10.48, 7.79], "O47": [2.77, 2.06, 6.6], "O48": [2.87, 4.49, 3.97], "O49": [7.67, 5.64, 0.16], "O50": [9.03, -0.25, 7.83], "O51": [0.63, 6.06, 5.23], "O52": [3.76, 10.48, 6.22], "O53": [8.0, 10.67, 10.46], "O54": [8.98, 1.17, 2.35], "O55": [1.64, 1.67, 9.26], "O56": [5.71, 4.85, 5.12], "O57": [0.26, 1.12, 0.41], "O58": [8.79, 10.46, 4.99], "O59": [6.82, 1.4, 8.03], "O60": [1.27, 7.44, 8.21], "O61": [9.19, 7.98, 7.71], "O62": [7.86, 4.43, 8.14], "O63": [9.8, 8.12, 4.79], "O64": [3.57, 1.82, 3.9], "O65": [5.04, 8.04, 0.63], "O66": [2.92, 9.96, 8.8], "O67": [5.2, 10.19, 10.09], "O68": [8.83, 2.22, 5.49], "O69": [5.4, 2.26, 1.7], "O70": [1.91, 7.46, 2.98], "O71": [3.68, 7.68, 6.34], "O72": [5.12, 5.07, 2.12], "O73": [2.73, 2.16, 1.0], "O74": [2.94, 5.16, 6.44], "O75": [2.05, 4.72, 1.01], "O76": [7.92, 3.87, 2.69], "O77": [4.59, 1.72, 9.54], "O78": [6.85, 7.59, 5.31], "O79": [4.83, 3.87, 7.57], "O80": [2.47, 10.46, 0.33], "O81": [7.9, 6.83, 2.96], "O82": [4.1, 6.83, 9.28], "O83": [-0.35, 10.62, 2.59], "O84": [10.3, 5.34, 8.24], "O85": [6.23, 9.78, 7.26], "O86": [6.24, 10.34, 4.36], "O87": [10.07, 2.36, 8.57], "O88": [10.81, 4.73, 2.88], "O89": [7.68, 2.82, 10.48], "O90": [2.0, 4.4, 9.26], "O91": [10.4, 3.61, 0.18], "O92": [8.73, 5.08, 5.48], "O93": [10.6, 9.11, 10.46], "O94": [0.36, 3.59, 6.43], "O95": [6.38, 6.82, 8.09], "O96": [7.57, 8.02, 10.38], "O97": [6.04, 2.02, 5.14], "O98": [8.12, 9.28, 1.8], "O99": [5.14, -0.52, 1.96], "O100": [1.11, 9.32, 5.44], "O101": [5.18, 4.52, 10.42], "O102": [0.42, 0.77, 5.58], "O103": [10.32, 6.18, 10.9], "O104": [2.32, 10.29, 3.16], "Y105": [6.46, 9.7, 0.56]}}, "gap_in_hse06_ev": 2.2, "gap_in_r2scan_ev": 1.2, "levels": [{"charges": "+1/0", "above_valence_edge_in_hse06_ev": 0.31, "below_conduction_edge_in_hse06_ev": 1.89, "above_valence_edge_in_r2scan_ev": 0.13, "notes_on_hse06": ["Here the spin changes on the atoms beside the Y, and hardly on the Y itself."]}, {"charges": "0/−1", "above_valence_edge_in_hse06_ev": null, "below_conduction_edge_in_hse06_ev": null, "notes_on_hse06": ["Here there is no value, as a carrier is spread over the cell at charge −1."]}], "vertical_levels": [{"from_charge": "+1", "to_charge": "0", "above_valence_edge_in_hse06_ev": 2.07, "below_conduction_edge_in_hse06_ev": 0.13}], "states_in_hse06": [{"charge": "+1", "unpaired_electrons": 1, "carriers": "on or beside the defect", "lowest_of_the_charges_tried_at_fermi_levels": "below 0.31 eV", "formation_energy_in_r2scan_ev": -4.82, "correction_included_in_hse06_ev": 0.14, "bonds_of_the_added_Y": "O at 2.19, O at 2.21, O at 2.22, O at 2.24, O at 2.25, O at 2.31 Å", "atoms_with_most_spin": [{"atom": "O65", "spin": 0.72, "from_the_added_atom_angstrom": 2.3, "bonds": "In at 2.19, Y at 2.25, In at 2.51 Å"}, {"atom": "O96", "spin": 0.23, "from_the_added_atom_angstrom": 2.3, "bonds": "In at 2.12, In at 2.13, Y at 2.31, In at 2.39 Å"}], "other_minima": [{"uncorrected_energy_over_this_in_hse06_ev": -0.48, "unpaired_electrons": 1, "carriers": "some trapped elsewhere in the film"}, {"uncorrected_energy_over_this_in_hse06_ev": -0.12, "unpaired_electrons": 1, "carriers": "some trapped elsewhere in the film"}, {"uncorrected_energy_over_this_in_hse06_ev": 0.09, "unpaired_electrons": 1}], "unpaired_electrons_tried_in_either_method": [1], "starts": {"HSE06": 5, "r²SCAN": 14}, "largest_force_ev_per_angstrom": 0.01, "relaxed_positions_of_atoms_that_moved_over_0.15_angstrom": {"In11": [6.27, 6.38, 10.06], "In32": [3.36, 5.53, 10.74], "In37": [3.38, 8.8, 2.29], "O44": [2.81, 7.44, 11.67], "O56": [5.73, 4.76, 4.98], "O65": [5.51, 7.91, 0.53], "O98": [8.29, 9.21, 1.84], "O99": [5.02, -0.62, 2.01], "Y105": [6.58, 9.9, 0.65]}}, {"charge": "0", "unpaired_electrons": 0, "lowest_of_the_charges_tried_at_fermi_levels": "above 0.31 eV", "formation_energy_in_r2scan_ev": -4.69, "bonds_of_the_added_Y": "O at 2.17, O at 2.21, O at 2.22, O at 2.26, O at 2.29, O at 2.30 Å", "unpaired_electrons_tried_in_either_method": [0], "starts": {"HSE06": 2, "r²SCAN": 8}, "largest_force_ev_per_angstrom": 0.03, "relaxed_positions_of_atoms_that_moved_over_0.15_angstrom": {"In37": [3.59, 8.86, 2.29], "O44": [2.09, 7.2, 11.14], "O65": [4.88, 8.12, 0.71]}}, {"charge": "−1", "unpaired_electrons": 1, "carriers": "some spread over the cell", "bonds_of_the_added_Y": "O at 2.17, O at 2.21, O at 2.22, O at 2.26, O at 2.29, O at 2.30 Å", "atoms_with_most_spin": [{"atom": "In37", "spin": 0.02, "from_the_added_atom_angstrom": 3.5, "bonds": "O at 2.11, O at 2.17, O at 2.17, O at 2.18, O at 2.20 Å"}], "unpaired_electrons_tried_in_either_method": [1], "starts": {"HSE06": 3, "r²SCAN": 9}, "largest_force_ev_per_angstrom": 0.059, "relaxed_positions_of_atoms_that_moved_over_0.15_angstrom": {"In37": [3.58, 8.85, 2.29], "O44": [2.09, 7.2, 11.14], "O65": [4.89, 8.11, 0.7]}}]}